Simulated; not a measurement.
{"formula": "Cs2SnP2Se6", "space_group": "P2_1/c", "property": "refractive index and optical absorption", "method": {"name": "r²SCAN+rVV10 by independent particles, moved to HSE06's gap, without excitons, local fields, phonons or spin–orbit coupling", "program": "dft", "known_error": "In our tests on 54 crystals with direct gaps over 1.2 eV, it missed the refractive index measured below the gap by 3% on average, while Abbe numbers were about a quarter too high, and absorption near the edge was often only half the measured."}, "notes": ["Local fields, which are strong in a molecule or a molecular ion, would lower the index most along its bonds, and can halve the birefringence.", "The onsets share the error of HSE06's gap. In our tests on 150 semiconductors to which it gave 1 to 4 eV, HSE06 missed the measured gap by 0.3 eV on average, and was up to about 1 eV too narrow in ionic ones.", "The remaining notes are on the crystal's structure and ground state.", "The gap in r²SCAN+rVV10 is typically 20 to 30% too narrow, by our tests."], "structure": {"cell": {"a": 10.08, "b": 12.77, "c": 11.274, "beta": 94.26}, "sites": [["Cs", "4e", 0.1093, 0.1628, 0.1012], ["Cs", "4e", 0.3426, 0.6549, 0.8418], ["Sn", "4e", 0.2871, 0.0254, 0.7242], ["P", "4e", 0.0165, 0.0408, 0.4125], ["P", "4e", 0.4684, 0.5797, 0.4648], ["Se", "4e", -0.0038, 0.582, 0.7743], ["Se", "4e", 0.1532, 0.65, 0.1138], ["Se", "4e", 0.2073, 0.1163, 0.4279], ["Se", "4e", 0.2484, 0.564, 0.4421], ["Se", "4e", 0.4621, 0.1976, 0.91], ["Se", "4e", 0.4559, 0.0946, 0.2106]], "relaxed_in": "r²SCAN+rVV10", "starting_structure": "a measured one from the Crystallography Open Database"}, "values": {"refractive_index_at_long_wavelengths": 2.39, "electronic_permittivity": 5.69, "refractive_index_at_589_nm": 2.59, "refractive_index_at_589_nm_by_polarisation": {"along b": 2.49, "at 35° from c": 2.49, "at 39° from a": 2.78}, "birefringence_at_long_wavelengths": 0.224, "birefringence_at_589_nm": 0.291, "abbe_number": null, "onset_of_direct_absorption_at_1_per_μm_eV": 2.79, "onset_above_band_gap_eV": 0.08, "onset_of_direct_absorption_at_10_per_μm_eV": 3.01, "direct_absorption_at_589_nm_per_μm": 0, "efficiency_of_an_ideal_solar_cell_0.5_μm_thick_by_direct_absorption_percent": 7.3}, "ground_state": {"method": "r²SCAN+rVV10", "program": "dft", "energy_above_hull_meV_per_atom": 0, "magnetic_order": "none"}, "notes_on_the_results": {"notes": ["Every transition is moved up by 0.49 eV, which makes the least direct gap 2.71 eV, as in HSE06. That is also its band gap.", "The transition across r²SCAN+rVV10's least direct gap, at Γ, is forbidden or nearly so: its Kane energy 2|p|²/m is under 0.01 eV. The first transition at that point whose mean Kane energy is 1 eV or more lies 0.88 eV higher.", "Some polarisation reaches 1 per μm at 2.76 eV, and at 2.87 eV all of them do, a spread of 0.11 eV. The first polarisation lies along b and the last at 17° from a, 90° apart.", "Up to 10 eV, the mean ε₂, smoothed by 0.1 eV, has peaks of 7.5 at 5.2 eV and 6.3 at 8.0 eV.", "The mean index rises by 0.2138 from 656 to 486 nm, for an Abbe number of 7.4, which doesn't count, since the crystal absorbs at or near those wavelengths.", "Sunlight (AM1.5G) offers 3.9 mA/cm² above the band gap of 2.71 eV, of which a film 500 nm thick on a mirror, with no reflection at its front, absorbs 3.3. With only the radiative loss of a perfect absorber with that gap, a film's efficiency would be 7.3%."]}, "run_times": {"this_property": ["HSE06 single point with band energies (44 atoms, 4 k-points, bands at 7 k-points): 1.9 min on 32 vCPUs (AMD EPYC).", "r²SCAN+rVV10 single point with independent-particle optics, 2 runs (44 atoms, 16 k-points): 67 s (1 k-point for the optics, 85 empty bands) and 28 min (248 empty bands, k·p interpolation between the k-points) on 16 vCPUs (AMD EPYC).", "Together these used 8.8 vCPU-hours."]}}